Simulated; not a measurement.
{"formula": "Pt2GaSb", "space_group": "P-6m2", "property": "band gap", "method": {"name": "HSE06, without phonons or spin–orbit coupling, but for the values that name the coupling", "program": "dft", "known_error": "In our tests HSE06 closed several narrow gaps, of up to 0.3 eV, and an optical one of 0.75 eV. A zero can also be false where the real crystal has a lower symmetry."}, "values": {"band_gap_eV": 0.0, "band_gap_with_spin_orbit_eV": 0.0}, "structure": {"cell": {"a": 4.009, "c": 5.421}, "sites": [["Pt", "2g", 0, 0, 0.2436], ["Ga", "1c", "1/3", "2/3", 0], ["Sb", "1f", "2/3", "1/3", 0.5]], "relaxed_in": "r²SCAN", "starting_structure": "a calculated one, made by putting other elements into a structure from the Materials Project or the Crystallography Open Database and relaxing it with the learned potential PET-OMat"}, "ground_state": {"method": "r²SCAN", "program": "dft", "energy_above_hull_meV_per_atom": 42, "band_gap_eV": 0.0, "band_gap_with_spin_orbit_eV": 0.0, "magnetic_order": "none"}, "notes_on_the_results": {"notes": ["When HSE06 is made self-consistent with spin–orbit coupling, there is still no gap."]}, "run_times": {"this_property": ["HSE06 single point with band energies (4 atoms, 245 k-points, bands at 5 k-points): 18 s on 16 vCPUs (AMD EPYC).", "r²SCAN+SOC single point with band energies (4 atoms, 384 k-points, with a search for the band edges over many further k-points): 8 s on 16 vCPUs (AMD EPYC).", "HSE06+SOC single point with band energies (4 atoms, 245 k-points, bands at 4 k-points): 2.8 min on 16 vCPUs (AMD EPYC).", "Together these used 51 vCPU-minutes."]}}